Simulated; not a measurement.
{"formula": "LiVO2", "space_group": "R-3m", "property": "sound speeds, the Debye temperature, and rough estimates of the thermal conductivity", "method": {"name": "Christoffel's equation for sound, starting from the crystal as relaxed in PBE", "program": "dft", "in_general": "The elastic constants, from strained cells in the ground state's own method, give the speeds and the Debye temperature. Cahill's model gives the conductivity of a glass, and Slack's formula a rough one for the crystal, with no scattering calculated and the anharmonicity guessed from Poisson's ratio. In our test on 51 measured crystals, with r²SCAN's elastic constants, Slack's was typically off by a factor of 2.6, either way. The ground state's own program gives the stresses. Our own scripts fit the elastic constants to them, and apply the published formulas.", "caveats": ["The ground state's runs didn't search the filling of the open d or f shell, so a state of lower energy, perhaps with a gap, may have been missed."]}, "structure": {"cell": {"a": 2.865, "c": 14.888}, "sites": [["Li", "3a", 0, 0, 0], ["V", "3b", 0, 0, 0.5], ["O", "6c", 0, 0, 0.2452]], "relaxed_in": "PBE", "starting_structure": "a calculated one from the Materials Project"}, "values": {"longitudinal_sound_speed_of_a_polycrystal_in_km/s": null, "shear_sound_speed_of_a_polycrystal_in_km/s": null, "Debye_mean_of_the_sound_speeds_in_km/s": null, "highest_sound_speed_in_any_direction_in_km/s": null, "lowest_sound_speed_in_any_direction_in_km/s": null, "acoustic_impedance_of_a_polycrystal_in_MRayl": null, "Debye_temperature_from_the_elastic_constants_in_K": null, "least_lattice_thermal_conductivity_at_300_K_by_Cahill's_model_in_W/(m_K)": null, "lattice_thermal_conductivity_at_300_K_by_Slack's_formula_in_W/(m_K)": null}, "notes_on_the_results": {"notes": ["Sound, from the elastic constants by the DFT code's PBE: not settled. The different strains' stresses disagree too much to give reliable elastic constants."]}, "run_times": {"this_calculation": ["PBE relaxation in a fixed cell for the elastic constants, 8 runs (16 atoms, 1,716 k-points, spin-polarised): from 2.6 min (3 steps) to 18 min (8 steps) on 16 vCPUs, summing to 62 min.", "PBE relaxation in a fixed cell for the elastic constants, unconverged (16 atoms, 1,716 k-points, spin-polarised, 30 steps): 34 min on 16 vCPUs (AMD EPYC).", "PBE single point for the elastic constants, 3 runs (16 atoms, 1,716 k-points, spin-polarised): 72 s to 2.0 min each on 16 vCPUs (Intel Xeon), summing to 5.1 min.", "Together these used 27 vCPU-hours."]}}